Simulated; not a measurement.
{"formula": "La2SiP", "space_group": "Cmcm", "property": "optical response and colour of a metal", "method": {"name": "r²SCAN+rVV10", "program": "dft", "known_error": "In our tests on 21 metals, its reflectance near 633 nm missed the measured one by 4 percentage points in the median, but by 19 to 28 in copper, TiN and AuAl₂, and in an earlier test by 38 in VN."}, "notes": ["The spectrum is that of independent particles, without local fields or spin–orbit coupling. The free electrons' damping isn't calculated, but taken as 0.1 eV. The transitions between bands are smeared by 0.1 eV, and their lifetimes, which would smooth peaks and dips, are left out.", "A reflectance is a flat surface's at normal incidence, and the colour is that of its mirror reflection in daylight. They and ε are means over polarisations. The film is free-standing and has that mean ε, and the sunlight is AM1.5G. The sphere is far smaller than the wavelength, and a value for a range is a mean over photon energy. The dip is the lowest clear local minimum from 390 to 750 nm, and its place is only rough.", "r²SCAN+rVV10 misplaces the f levels of La, so the transitions from or to them are unreliable.", "The lowest plasmon is taken as the first energy at which ε₁ rises through zero with an ε₂ under 2, or under 5 if that zero is sharp. The strongest peak of energy loss can lie far higher. Over 8 eV ε₁ often grazes zero, so the plasmon can be many eV wide, and another zero could have counted. Its energy hasn't been tested against measurement."], "structure": {"cell": {"a": 4.413, "b": 24.031, "c": 4.088}, "sites": [["La", "4c", 0, 0.0677, 0.25], ["La", "4c", 0, 0.3107, 0.25], ["Si", "4c", 0, 0.4686, 0.25], ["P", "4c", 0, 0.188, 0.25]], "relaxed_in": "r²SCAN+rVV10", "starting_structure": "a calculated one from the Alexandria database"}, "values": {"unscreened_plasma_energy_of_free_electrons_eV": 2.3, "least_unscreened_plasma_energy_over_polarisations_eV": 1.6, "polarisation_of_plasmon_and_onset": "along c", "lowest_plasmon_eV": 12.66, "interband_onset_eV": null, "reflectance_percent": {"450 nm": 36, "550 nm": 36, "633 nm": 38, "650 nm": 38}, "permittivity_at_633_nm": {"ε1": 7.4, "ε2": 11}, "dip_in_reflectance": {"wavelength_nm": 480, "reflectance_percent": 34}, "interband_ε2": {"0.5 eV": 16, "0.75 eV": 13, "1 eV": 13, "1.25 eV": 17, "1.5 eV": 13, "2 eV": 11, "3 eV": 11, "5 eV": 7.1}, "colour_CIELAB": {"L*": 67, "a*": 1, "b*": 1, "C*": 2}, "sunlight_absorbed_by_an_opaque_piece_percent": 60, "daylight_through_a_10_nm_film_percent": 39, "width_of_hyperbolic_range_eV": 0.0, "absorption_of_a_small_sphere_in_water_um2_per_um3": {"400 to 700 nm": 13, "700 to 1350 nm": 6.6}, "mean_interband_ε2_from_800_to_2500_nm": 14}, "ground_state": {"method": "r²SCAN+rVV10", "program": "dft", "energy_above_hull_meV_per_atom": 14, "magnetic_order": "none"}, "notes_on_the_results": {"notes": ["The free electrons' plasma energy is 2.30 eV (2.2 along a, 1.6 along b and 2.9 along c). The plasmon is given for light polarised along c, where the crystal conducts best. That polarisation's ε₁ first rises through zero at 0.71 eV, but with an ε₂ of 19 that is too damped to count as a plasmon. The lowest zero that is sharp, or has little loss, is the plasmon at 12.66 eV.", "Up to 8 eV, the mean ε₂ of the transitions between bands has local peaks of 17 at 1.3 eV and 12 at 3.5 eV. For light polarised along c, the ε₂ of the transitions between bands is already over 1 at 0.3 eV, the lowest energy that is looked at, so no onset is given. A clear window, in which it stays under 1 just above the plasmon, is looked for only where the plasmon lies under 5 eV.", "At 633 nm, depending on the polarisation, it reflects 36% along a, 36% along b and 41% along c, a contrast of 5 points.", "The absorption of a small sphere of it in water has no strong, clear peak between 0.5 and 5 eV, but rises to 67 μm² per μm³ by 5 eV. The sphere's plasmon needs ε₁ near −3.5 and a small ε₂.", "From 5.84 eV to 6.46 eV, ε₁ is negative for one polarisation and positive for another, and that is the widest of several such stretches. But to count as hyperbolic it has to be larger in size than ε₂ in both, and no such range is 0.05 eV wide. Within that stretch it comes nearest at 6.03 eV, where ε is 0.94 + 8.5i along a, −0.68 + 7.3i along b and −0.77 + 6.6i along c."]}, "run_times": {"this_property": ["r²SCAN+rVV10 single point with independent-particle optics (8 atoms, 288 k-points, 144-point k-mesh for the optics, 140 bands, k·p interpolation between the k-points): 84 s on 4 vCPUs (AMD EPYC)."]}}